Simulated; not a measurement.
{"formula": "AgAuTe2S2", "space_group": "P2/c", "property": "optical response and colour of a metal", "method": {"name": "r²SCAN+rVV10", "program": "dft", "known_error": "In our tests on 21 metals, its reflectance near 633 nm missed the measured one by 4 percentage points in the median, but by 19 to 28 in copper, TiN and AuAl₂, and in an earlier test by 38 in VN."}, "notes": ["The spectrum is that of independent particles, without local fields or spin–orbit coupling. The free electrons' damping isn't calculated, but taken as 0.1 eV. The transitions between bands are smeared by 0.1 eV, and their lifetimes, which would smooth peaks and dips, are left out.", "A reflectance is a flat surface's at normal incidence, and the colour is that of its mirror reflection in daylight. They and ε are means over polarisations. The film is free-standing and has that mean ε, and the sunlight is AM1.5G. The sphere is far smaller than the wavelength, and a value for a range is a mean over photon energy.", "The remaining notes are on the crystal's structure and ground state.", "r²SCAN+rVV10 puts Cu's and Ag's filled d levels too high, so such a compound's gap is typically 0.6 to 1.1 eV too narrow, and can close."], "values": {"unscreened_plasma_energy_of_free_electrons_eV": null, "polarisation_of_plasmon_and_onset": "none, as they are those of the mean ε", "lowest_plasmon_eV": null, "interband_onset_eV": null, "reflectance_percent": {"450 nm": 42, "550 nm": 45, "633 nm": 45, "650 nm": 45}, "permittivity_at_633_nm": {"ε1": 9.9, "ε2": 17}, "interband_ε2": {"0.5 eV": 2.3, "0.75 eV": 7.6, "1 eV": 18, "1.25 eV": 19, "1.5 eV": 15, "2 eV": 17, "3 eV": 9.4, "5 eV": 8.3}, "colour_CIELAB": {"L*": 72, "a*": 0, "b*": 4, "C*": 4}, "sunlight_absorbed_by_an_opaque_piece_percent": 55, "daylight_through_a_10_nm_film_percent": 27, "width_of_hyperbolic_range_eV": 0.0, "absorption_of_a_small_sphere_in_water_um2_per_um3": {"400 to 700 nm": 15, "700 to 1350 nm": 4.3}, "mean_interband_ε2_from_800_to_2500_nm": 14}, "structure": {"cell": {"a": 8.526, "b": 4.261, "c": 9.468, "beta": 121.79}, "sites": [["Ag", "2e", 0, 0.0339, 0.25], ["Au", "2b", 0.5, 0.5, 0], ["Te", "4g", 0.2959, 0.0977, 0.0583], ["S", "4g", 0.2274, 0.4349, 0.2292]], "relaxed_in": "r²SCAN+rVV10", "starting_structure": "a calculated one from the Open Quantum Materials Database"}, "ground_state": {"method": "r²SCAN+rVV10", "program": "dft", "energy_above_hull_meV_per_atom": 64, "magnetic_order": "none"}, "notes_on_the_results": {"notes": ["In this method it is a semimetal, whose few free carriers depend on how the Fermi level is smeared. Their plasma energy comes out about 0.6 eV (0.7 along a, 0.6 perpendicular to the ab plane and 0.5 along b), which is too rough to count as a value, and the plasmon gets none either.", "Up to 8 eV, the mean ε₂ of the transitions between bands has local peaks of 21 at 1.2 eV, 18 at 2.1 eV and 9.9 at 4.3 eV. It is already over 1 at 0.3 eV, the lowest energy that is looked at, so no onset is given.", "At 633 nm, by axis, ε is 2.9 + 9.8i nearly perpendicular to the bc plane, 13 + 16i along b and 14 + 25i at 3° from c. Depending on the polarisation, the reflectance runs from 37 to 53%, a contrast of 16 points.", "The absorption of a small sphere of it in water has no strong, clear peak between 0.5 and 5 eV, but rises to 48 μm² per μm³ by 5 eV. The sphere's plasmon needs ε₁ near −3.5 and a small ε₂.", "From 4.15 eV to 6.25 eV, ε₁ is negative for one polarisation and positive for another, and that is the widest of several such stretches. But to count as hyperbolic it has to be larger in size than ε₂ in both, and no such range is 0.05 eV wide. Within that stretch it comes nearest at 5.39 eV, where ε is −2.7 + 7.2i at 4° from c and 3.8 + 10i nearly perpendicular to the bc plane."]}, "run_times": {"this_property": ["r²SCAN+rVV10 single point with independent-particle optics (12 atoms, 200 k-points, 82 empty bands, k·p interpolation between the k-points): 16 min on 16 vCPUs (AMD EPYC)."]}}